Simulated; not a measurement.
{"defect": "a vacancy of O", "place": "4.2 Å from the electrode's outer plane at interface 2, in the monoclinic HfO₂", "stack": "monoclinic HfO₂(010) between TiN(001) electrodes", "series": ["A vacancy of O (3-fold in the interior), in a stack of monoclinic HfO₂(010) between TiN(001) electrodes, by its depth"], "model": "The clean cell has 288 atoms and an area of 107 Å², with sides of 10.6 and 10.7 Å. It repeats the electrode and the oxide with no vacuum, so it's a shorted capacitor with two interfaces, whose outer planes of metal are 21.5 Å apart. The electrode is 5 atomic planes of rock-salt TiN(001). It's strained by +2.5% and −3.0% in the plane, to fit the oxide, which has r²SCAN's lattice. The oxide has its exact formula, with no further oxygen for the electrode. From interface 1 to 2, its planes of 8 cations have 12, 12, 16, 16, 16, 16, 13 and 11 O atoms before, between and after them. The electrode has drawn O outwards, so that the oxide's outer layers are rebuilt and have O vacancies of their own. The learned potential PET-MAD annealed its faces from 2200 K, with springs that kept the electrode whole and the layers from mixing. r²SCAN took the lowest of 3 such stacks, tried 14 local disturbances on it (none of the last round lowered it by over 0.06 eV), and relaxed its atoms and period. It is one model, and a real interface has many structures. ", "method": "Plane-wave PAW DFT, with waves that fade out about a cutoff of 510 eV and end at 561, a shifted 2×2×1 k-mesh and 0.2 eV of Gaussian smearing, extrapolated to none. The meta-GGA r²SCAN and the screened hybrid HSE06 each relaxed all the atoms, and the meta-GGA LAK is a single point on r²SCAN's structures. Each functional's last run had a search for lower electronic states, and a free spin unless a note says otherwise. A hybrid gives the oxide the widest gap of these, and is the least suited to the metal. The learned potential PET-MAD relaxed 9 starts at this site. r²SCAN relaxed 1 of the resulting forms and the unrelaxed site, and then the lowest with its ions moved as for a higher and a lower charge. HSE06 began from r²SCAN's lowest, from any near rival of another charge, from the unrelaxed site, and with those moves if a level lay near the Fermi level. Before r²SCAN's lowest form was chosen, another learned potential relaxed 64 distortions of the best so far, and r²SCAN relaxed 3 of the new forms that it gave. The lattice is the clean stack's. Every formation energy includes r²SCAN's step to a 4×4×1 mesh, which is −0.06 eV. The oxide's band edges are its bulk's in the same functional, lined up by the potential at its inner atoms. The cell is neutral, so any charge on the defect comes from the electrodes, whose Fermi level sets it. Every value is for this cell's 9.4 × 10¹³ defects per cm², with no correction to a lone defect. Inside the oxide that density favours smaller charges, lowers a positive defect's levels and raises a negative one's. No value has vibrations or temperature.", "known_errors": "Against 10 measured barriers for electrons, in stacks with stoichiometric interfaces, HSE06 was 1.34 eV off on average (42% of their size), mostly too low. That failed our check, as it did no better between like cases than predicting no change. Against 8 measured barriers for electrons, in stacks with oxidised interfaces, HSE06 was 0.80 eV off on average (25% of their size), mostly too low. That failed our check, as it did no better between like cases than predicting no change. A defect's shift of the barrier had the measured sign in 9 of 9 cases in HSE06, as a median over sites, though 7 of those medians were under 0.1 eV. No formation energy or size of a shift was checked. Where this model's barriers differ from a real gate's, a defect inside the oxide can take another charge there, and its energy differs by about its charge times that. In r²SCAN, doubling the cell's area (at one k-point) lowered the formation energies of charged defects inside the oxide by 0.07 to 0.21 eV in HfO₂ (four cases, averaging 3.5% of their mean size) and by 0.4 to 0.5 eV in SiO₂ (three, 23%). It moved two in amorphous Al₂O₃ by −0.1 and +0.7 eV, the second of which had rebuilt the small cell's glass, and two at an interface by up to 0.06 eV. A harder search, from other random starts, agreed within 0.02 eV in 22 of 23 sampled cases, and lowered one O vacancy in a glass by 1.4 eV (23%). Both used only PET-MAD. Further starts from another learned potential lowered 5 of 50 cases by over 0.1 eV, by a median of 0.4 eV (19%) and up to 4.8, and the method says whether this case had those. No search annealed, so a lower form can still be missed, above all in a glass.", "notes": ["In r²SCAN Hf275 has left its site, 3.3 Å from the electrode's outer plane at interface 2, in the monoclinic HfO₂, for a place 1.8 Å away and 2.3 Å from the electrode's outer plane at interface 2. So the values are of the defect together with that rearrangement.", "The values in LAK are of another structure than r²SCAN's lowest. In LAK Hf279 has left its site, 2.7 Å from the electrode's outer plane at interface 2, for a place 2.9 Å away and 2.3 Å from the electrode's outer plane at interface 2. Hf275 also moved by over 1.7 Å. So the values are of the defect together with that rearrangement.", "The functionals give it different charges, as the electrode's gain shows, and so different shifts.", "The barrier's shift is this form's, and not the defect's in general. In r²SCAN another form is 0.03 eV higher, and at this cell's density shifts it by +0.24 eV instead of −0.10.", "The clean oxide has filled states of its own in its gap, 0.6 eV under the Fermi level in r²SCAN."], "conventions": "A formation energy exchanges atoms with O₂ molecules. Edges and peaks count from the Fermi level, and the near atoms' places from the defect, with z rising through the oxide from interface 1 to 2. The barrier runs from the Fermi level to the oxide's conduction edge, and HSE06's is for its own relaxed stack. The bands' shift fades towards a far electrode because the two are shorted. The barrier's shift follows that of the bands back to the nearer interface, and a positive one raises the electrode's effective work function. A peak is one in the density of Kohn–Sham states on the oxide's atoms near the defect, between −5 and +2.8 eV, and isn't a charge transition level. An orbital of both spins that lay wholly on those atoms would count as two states. The energy of moving this site's O atom elsewhere is the vacancy's formation energy plus that of the O in its new place, in a separate cell with r²SCAN's structure, so the two don't interact. A negative scavenging energy means that the electrode's interior would take it. An O that is added at the interface often takes another's site and pushes that one along it or into the oxide, so its energy depends on this model's structure.", "the_site_in_the_clean_stack_in_r²SCAN": [{"atom": "O271", "bonds_angstrom": ["Hf 2.02", "Hf 2.10", "Hf 2.22"], "bader_charge": -1.34}], "formation_energy_eV": {"HSE06": 6.0, "LAK": 6.33, "r²SCAN": 6.33}, "scavenging_energies_eV": {"on an inner site of the electrode's N, which is pushed towards the interface or into it": {"HSE06": 6.37, "LAK": 6.59, "r²SCAN": 6.42}, "in a vacancy of N that the electrode already has": {"HSE06": 1.99, "LAK": 1.89, "r²SCAN": 1.76}}, "shift_of_that_barrier_eV": {"HSE06": -0.1, "LAK": 0.27, "r²SCAN": -0.1}, "agreement_of_the_functionals": {"formation_energy": "the same sign in all, with a spread of 0.33 eV, or 5% of its mean size", "shift_of_the_barrier": "opposite signs, with a spread of 0.37 eV, or 236% of its mean size"}, "relaxed_structure": {"HSE06": {"bonds_angstrom": {"Hf256": {"O262": 1.92, "O266": 2.01, "O248": 2.06, "O244": 2.07, "O240": 2.17}, "Hf279": {"O283": 2.0, "O286": 2.01, "O269": 2.11, "N12": 2.16, "O285": 2.27, "O263": 2.31}, "Hf275": {"O287": 1.95, "O283": 2.0, "O259": 2.09, "O284": 2.16, "N13": 2.18, "O285": 2.42}}, "distances_across_the_vacancy_angstrom": {"Hf279–Hf275": {"now": 3.29, "clean": 3.25}, "Hf256–Hf275": {"now": 4.99, "clean": 3.28}, "Hf256–Hf279": {"now": 4.64, "clean": 3.99}}, "new_bonds_between_host_atoms_angstrom": {"N13–Hf275": 2.18, "Hf275–O284": 2.16, "Hf275–O285": 2.42}, "broken_bonds_angstrom": {"Hf252–O272": 3.37, "O262–Hf275": 3.77, "O265–Hf275": 3.43, "O268–Hf279": 2.85}, "largest_move_of_a_host_atom_angstrom": {"within 5 Å": 1.8, "beyond": 0.82}, "near_atoms_angstrom": {"O283": [-0.64, -0.2, 2.01], "Hf256": [1.03, -1.57, -1.18], "O248": [1.16, 0.37, -1.85], "O262": [-0.46, -2.4, -0.3], "Hf279": [-0.03, 1.71, 1.92], "O263": [-0.98, 2.39, -0.07], "O259": [-2.84, -0.07, -0.13], "O268": [1.72, 2.58, -0.15], "O286": [1.93, 1.32, 2.14], "Hf251": [-2.49, 1.51, -1.44], "O235": [-1.48, 0.39, -2.91], "Hf275": [-2.64, -0.29, 1.94], "O266": [2.34, -2.63, -0.1], "O244": [-0.14, -2.21, -2.76], "Hf252": [2.88, 1.5, -1.55], "O285": [-2.25, 2.09, 2.16], "O260": [3.84, 0.69, -0.07], "O240": [2.47, -2.08, -2.73], "O287": [-2.96, -2.19, 2.22], "O269": [0.07, 3.82, 2.01], "N12": [-0.18, 1.65, 4.07], "N13": [-2.58, -0.07, 4.11], "O284": [-4.64, 0.53, 2.08]}}, "r²SCAN": {"bonds_angstrom": {"Hf256": {"O262": 1.94, "O266": 2.03, "O248": 2.08, "O244": 2.08, "O240": 2.16}, "Hf279": {"O283": 1.99, "O286": 2.04, "O269": 2.12, "O263": 2.27, "O285": 2.28, "N12": 2.29, "O268": 2.39}, "Hf275": {"O287": 1.95, "O283": 2.01, "O259": 2.08, "O284": 2.18, "N13": 2.18, "O285": 2.41}}, "distances_across_the_vacancy_angstrom": {"Hf279–Hf275": {"now": 3.28, "clean": 3.24}, "Hf256–Hf275": {"now": 4.9, "clean": 3.28}, "Hf256–Hf279": {"now": 4.46, "clean": 3.98}}, "new_bonds_between_host_atoms_angstrom": {"N13–Hf275": 2.18, "Hf275–O284": 2.18, "Hf275–O285": 2.41}, "broken_bonds_angstrom": {"O262–Hf275": 3.72, "O265–Hf275": 3.43}, "largest_move_of_a_host_atom_angstrom": {"within 5 Å": 1.76, "beyond": 0.23}}, "r²SCAN's other form, which is the lowest in LAK": {"bonds_angstrom": {"Hf256": {"O266": 2.01, "O248": 2.02, "O244": 2.05, "O240": 2.08, "O262": 2.1}, "Hf279": {"O283": 2.02, "O259": 2.06, "O285": 2.12, "O287": 2.12, "N13": 2.21, "O284": 2.23}, "Hf275": {"O283": 2.04, "O262": 2.07, "O282": 2.11, "N3": 2.22, "O287": 2.27}}, "distances_across_the_vacancy_angstrom": {"Hf279–Hf275": {"now": 3.27, "clean": 3.24}, "Hf256–Hf275": {"now": 3.68, "clean": 3.28}, "Hf256–Hf279": {"now": 4.9, "clean": 3.98}}, "new_bonds_between_host_atoms_angstrom": {"N3–Hf275": 2.22, "N13–Hf279": 2.21, "O259–Hf279": 2.06, "Hf275–O282": 2.11, "Hf279–O284": 2.23, "Hf279–O287": 2.12}, "broken_bonds_angstrom": {"N12–Hf279": 3.7, "O259–Hf275": 4.07, "O263–Hf279": 3.72, "O265–Hf275": 3.51, "O267–Hf273": 2.99, "O268–Hf279": 5.07, "O269–Hf279": 4.82, "Hf279–O286": 4.78}, "largest_move_of_a_host_atom_angstrom": {"within 5 Å": 2.93, "beyond": 0.24}}}, "other_minima_without_the_electronic_search": {"HSE06": [{"eV_higher": 0.04}, {"eV_higher": 0.21}], "r²SCAN": [{"eV_higher": 0.13}, {"eV_higher": 0.19}, {"eV_higher": 0.23}]}, "electrons": {"HSE06": {"oxide_edges_nearest_the_defect_in_the_clean_stack_eV": {"valence": -4.62}, "those_edges_as_the_layer_of_defects_shifts_them_eV": {"valence": -4.62, "conduction": 1.07}, "peaks_that_it_adds_in_that_gap": "none found", "bader_electrons_gained_by_the_electrode": 1.03, "bader_charges": {"Hf256": 2.69, "Hf279": 2.63, "Hf275": 2.66}, "their_changes_from_the_clean_stack": {"Hf256": -0.07, "Hf279": -0.12, "Hf275": -0.05}, "spin_on_the_near_atoms_muB": 0.0, "shift_of_the_oxide's_bands_eV_by_distance_from_that_interface": {"5 Å": 0.0, "9 Å": -0.06, "11 Å": -0.06, "14 Å": -0.04, "17 Å": -0.02}}, "LAK": {"oxide_edges_nearest_the_defect_in_the_clean_stack_eV": {"valence": -3.92}, "those_edges_as_the_layer_of_defects_shifts_them_eV": {"valence": -3.63, "conduction": 1.18}, "peaks_that_it_adds_in_that_gap": [{"eV": -0.85, "state": "filled", "states_on_the_near_atoms": 0.6, "mostly_on": ["Hf275"]}], "bader_electrons_gained_by_the_electrode": 0.55, "bader_charges": {"Hf256": 2.73, "Hf279": 2.7, "Hf275": 2.08}, "their_changes_from_the_clean_stack": {"Hf256": -0.03, "Hf279": -0.05, "Hf275": -0.62}, "spin_on_the_near_atoms_muB": 0.0, "shift_of_the_oxide's_bands_eV_by_distance_from_that_interface": {"5 Å": 0.3, "9 Å": 0.17, "11 Å": 0.13, "14 Å": 0.09, "17 Å": 0.05}}, "r²SCAN": {"oxide_edges_nearest_the_defect_in_the_clean_stack_eV": {"valence": -3.79}, "those_edges_as_the_layer_of_defects_shifts_them_eV": {"valence": -3.87, "conduction": 0.72}, "peaks_that_it_adds_in_that_gap": "none found", "bader_electrons_gained_by_the_electrode": 1.03, "bader_charges": {"Hf256": 2.65, "Hf279": 2.62, "Hf275": 2.61}, "their_changes_from_the_clean_stack": {"Hf256": -0.06, "Hf279": -0.09, "Hf275": -0.05}, "spin_on_the_near_atoms_muB": 0.0, "shift_of_the_oxide's_bands_eV_by_distance_from_that_interface": {"5 Å": -0.07, "9 Å": -0.07, "11 Å": -0.06, "14 Å": -0.05, "17 Å": -0.03}}}, "run_times": ["search of the defect's forms with the learned potential PET-MAD, 5 runs (287 to 289 atoms): 107 to 526 s each on 16 vCPUs (AMD EPYC).", "relaxation with r²SCAN, 15 runs (287 to 289 atoms): 193 to 706 s each on 16 vCPUs (AMD EPYC).", "single point with r²SCAN, 14 runs (287 to 289 atoms): 289 to 1,365 s each on 32 vCPUs (AMD EPYC, Intel Xeon).", "relaxation with r²SCAN, 7 runs (287 atoms): 502 to 808 s each on 32 vCPUs (AMD EPYC).", "relaxations with a learned potential, and not DFT, 5 runs (287 to 289 atoms): 9 to 16 s each on one shared H100.", "single point with HSE06, 9 runs (287 to 289 atoms): 197 to 314 s each on one H200.", "relaxation with HSE06, 6 runs (287 to 288 atoms): 38 to 93 s each on one H200.", "single point with LAK, 8 runs (287 to 289 atoms): 752 to 2,587 s each on 32 vCPUs (AMD EPYC, Intel Xeon).", "survey of an interstitial's places with the learned potential PET-MAD, 2 runs (289 atoms): 107 to 185 s each on 16 vCPUs (AMD EPYC).", "single point with PBEsol, 5 runs (287 to 289 atoms): 450 to 1,137 s each on 32 vCPUs (AMD EPYC)."]}